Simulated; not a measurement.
{"formula": "BaSr2Ag6", "space_group": "P6/mmm", "property": "relaxed structure and formation energy", "method": {"name": "r²SCAN", "program": "dft", "known_error": "On alloys and other crystals with few anions or none in our tests, it missed measured formation enthalpies by 0.05 eV per atom and volumes by 1.5% on average. Its competing phases and elements may have used any of our builds. Put on one zero, their energies agreed within 0.13 meV per atom in nine of ten, but about one magnetic run in fifty ended in another state."}, "notes": ["A learned potential took the relaxation's first steps, and DFT finished it. No distortion of lower symmetry was looked for, except any that an order of spins or orbitals brings, so the crystal may be unstable against one.", "The hull is built from a list of measured and predicted phases of these elements, in the same method. Most of those were relaxed by a learned potential and then loosely by DFT, which in a few left the potential's cell as it was.", "In our tests the cohesive energies of 22 transition metals missed by 0.4 eV per atom on average, and a compound carries its elements' errors in proportion.", "The states at the Fermi level are averaged over about 0.1 eV.", "The formation energy is relative to bcc Ba, fcc Sr (ferromagnetic in r²SCAN, unlike the real metal; the moments lower that metal by about 8 meV per Sr atom) and fcc Ag.", "Our list of phases has no other structure of this formula, so none was compared."], "structure": {"cell": {"a": 8.303, "c": 4.17}, "sites": [["Ba", "1a", 0, 0, 0], ["Sr", "2c", "1/3", "2/3", 0], ["Ag", "6k", 0.3356, 0, 0.5]], "relaxed_in": "r²SCAN", "before_relaxation": {"source": "a calculated one from the Alexandria database", "space_group": "P6/mmm", "cell": {"a": 8.506, "c": 4.043}, "sites": [["Ba", "1a", 0, 0, 0], ["Sr", "2c", "1/3", "2/3", 0], ["Ag", "6k", 0.3363, 0, 0.5]]}}, "values": {"formation_energy_eV_per_atom": -0.272, "energy_above_hull_meV_per_atom": 16, "cohesive_energy_eV_per_atom": 2.81, "band_gap_eV": 0.0, "states_at_fermi_level_per_eV_per_atom": 0.36, "unenhanced_sommerfeld_coefficient_mJ_per_K2_per_mol_of_atoms": 0.85, "density_g_per_cm3": 6.4, "volume_Å3_per_atom": 27.67, "magnetic_order": "none", "dimensions_of_bonding": 3, "is_polar": false, "nearest_neighbours_Å": {"Ag–Ag": 2.73, "Sr–Ag": 3.46, "Ba–Ag": 3.48}, "neighbours": {"Ba": "12 Ag at 3.48 Å", "Sr": "12 Ag at 3.46 Å", "Ag": "3 Ag (1 at 2.73 and 2 at 2.79 Å), 4 Sr at 3.46 Å and 2 Ba at 3.48 Å"}, "lowest_mixture_of_other_formulas": [{"formula": "SrAg2", "space_group": "Imma", "share_of_atoms": 0.667, "formation_energy_eV_per_atom": -0.287, "structure_is_from": "the Materials Project"}, {"formula": "BaAg2", "space_group": "P6/mmm", "share_of_atoms": 0.333, "formation_energy_eV_per_atom": -0.291, "structure_is_from": "the Materials Project"}], "energy_above_that_mixture_meV_per_atom": 16}, "notes_on_the_results": {"notes": ["The BaAg₂ in the mixture lies 7 meV per atom below a measured form, which is in space group Imma (COD 2009180).", "The relaxed crystal is itself among the listed phases, one from Alexandria.", "No lower state came from starting with parallel spins."]}, "run_times": {"relaxation_and_ground_state": ["The learned potential PET-MAD, first guess at the structure, which DFT may not use (9 atoms): 16 s on 4 vCPUs (AMD EPYC).", "r²SCAN single point, 5 runs (9 atoms): from 11 s (225 k-points, light settings) to 23 s (432 k-points) on 4 vCPUs (AMD EPYC), summing to 84 s.", "r²SCAN relaxation, 2 runs (9 atoms, 5 steps): 12 s (432 k-points) and 13 s (225 k-points) on 16 vCPUs (AMD EPYC).", "r²SCAN single point with band energies (9 atoms, 250 k-points, bands at 98 k-points): 11 s on 16 vCPUs (AMD EPYC).", "Together these used 16 vCPU-minutes."]}}